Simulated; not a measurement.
{"formula": "LaEuZr2O7", "space_group": "Imma", "property": "magnetic ground state among collinear orders", "method": {"name": "r²SCAN", "program": "dft", "known_error": "On compounds whose moments are Eu's in our tests, it told rightly whether a magnet has a net moment or is an antiferromagnet in 40 of 65, gave a net moment to 25 of the 51 antiferromagnets, and gave moments to all 6 that have no magnetic order. Its competing phases and elements may have used any of our builds. Put on one zero, their energies agreed within 0.13 meV per atom in nine of ten, but about one magnetic run in fifty ended in another state."}, "notes": ["The moments are spins alone, and a site's is that within a sphere whose radius is about 0.4 of its atom's shortest bond.", "A label such as O1 counts that element's sites, in the structure's order.", "r²SCAN puts Eu's filled 4f levels too high, which narrows the gap of a compound of divalent Eu or closes it, and its volume can be 5% too small. It also binds trivalent Eu too weakly, by about 0.6 eV for each Eu atom beyond its usual error, in our test against measurement.", "Beside the open 4f shell of trivalent Ce, Eu or Yb, the gap in r²SCAN usually opens at the 4f levels, and was 4 to 8 times too narrow in our tests on five oxides."], "caution": "Some of these results are doubtful; see the notes after them.", "structure": {"cell": {"a": 7.568, "b": 7.58, "c": 10.718}, "sites": [["La", "4a", 0, 0, 0], ["Eu", "4c", 0.25, 0.25, 0.25], ["Zr", "4b", 0, 0, 0.5], ["Zr", "4d", 0.25, 0.25, 0.75], ["O", "4e", 0, 0.25, 0.1326], ["O", "4e", 0, 0.25, 0.416], ["O", "4e", 0, 0.25, 0.8335], ["O", "16j", 0.2082, 0.0403, 0.6258]], "relaxed_in": "r²SCAN", "starting_structure": "a guess, made by putting other elements into another crystal's structure, and relaxing or resizing it with learned potentials"}, "values": {"magnetic_order": "ferromagnetic", "kind_of_order_is_decided_in_this_method": false, "net_moment_μB_per_formula_unit": 6.0, "magnetisation_T": 0.45, "site_moments_μB": {"Eu": 5.99, "O1": -0.07, "O2": -0.05}, "list_of_orders": [{"order": "parallel spins", "energy_meV_per_magnetic_atom": 0}, {"order": "spins opposed in none of the Eu–Eu pairs at 3.78 Å and half at 6.56 Å", "energy_meV_per_magnetic_atom": 0.4}, {"order": "spins opposed in none of the Eu–Eu pairs at 3.78 Å and all at 6.56 Å", "energy_meV_per_magnetic_atom": 0.6}, {"order": "spins opposed in half of the Eu–Eu pairs at 3.78 Å and half at 6.56 Å", "energy_meV_per_magnetic_atom": 2.4}, {"order": "spins opposed in all of the Eu–Eu pairs at 3.78 Å and all at 6.56 Å", "energy_meV_per_magnetic_atom": 4.1}]}, "ground_state": {"method": "r²SCAN", "program": "dft", "energy_above_hull_meV_per_atom": 2}, "notes_on_the_results": {"notes": ["By their coarse meshes of k-points, the list's energies can be several meV off.", "Its Eu has a moment of about 6 μB, which marks it as trivalent, or nearly so. The real trivalent ion has no moment in its ground state, since its orbital moment, which is left out here, cancels its spin. r²SCAN also puts its one empty majority-spin 4f level at or just above the Fermi level, which closes any real gap or makes it far too narrow.", "The magnetic order is undecided, since the lowest states are too close to rank with confidence. One of them has opposed spins and no net moment, and the values are for another.", "This is the lowest state found from seven collinear starts. The list's distances and energies, per Eu, are from rougher runs with fewer k-points, on the structure relaxed from parallel spins. With the full k-points, and relaxed only where that promised a gain, the best other state lies 0.4 meV per Eu higher. The gap depends on the order: in r²SCAN and on the same k-points, another state, with opposed spins and no net moment, has a gap that is 0.06 eV wider. In the rougher runs, an opposed order at +2.4 meV per Eu has a gap in r²SCAN that is 0.11 eV wider than parallel spins'. The list leaves out further states, from +4.2 up."]}}